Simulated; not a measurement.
{"formula": "Li2YPuF8", "space_group": "I-4", "property": "magnetic ground state among collinear orders", "method": {"name": "r²SCAN", "program": "dft", "known_error": "On compounds of Ce, Yb and the actinides in our tests, it told rightly whether a magnet has a net moment or is an antiferromagnet in 29 of 41, and gave moments to 30 of 43 that have no magnetic order."}, "notes": ["The moments are spins alone, and a site's is that within a sphere whose radius is about 0.4 of its atom's shortest bond.", "The values with spin–orbit coupling rest on a further run, with no atom moved and the spins started along c. All the others leave it out. A small change in an actinide's spin doesn't show that the coupling matters little.", "A partly filled 5f shell has several states in r²SCAN, and a calculation can end in one that is up to 0.1 eV per atom above the lowest, with another gap and another ranking of the magnetic orders.", "The moments on plutonium are the spins alone, without the orbital moment, which opposes the spin and is usually as large or larger. The real moments on plutonium, and their order, may be quite different, or they may vanish. With five 5f electrons plutonium's real moment is about 1 μB at most, and with six it is zero, so a larger spin here doesn't mean a larger real moment.", "r²SCAN puts the filled 5f levels of plutonium too high and the empty ones too low, so the real gap may be much wider than r²SCAN's, as it was by 1.5 to 2 eV in our tests of three dioxides.", "With spin–orbit coupling a gap in r²SCAN is usually too narrow, so it needn't be nearer the real one than the gap without."], "caution": "Some of these results are doubtful; see the notes after them.", "values": {"magnetic_order": "ferromagnetic", "kind_of_order_is_decided_in_this_method": false, "net_moment_μB_per_formula_unit": 5.0, "magnetisation_T": 0.39, "site_moments_μB": {"Pu": 4.45}, "with_spin_orbit": {"sizes_of_spin_moments_μB": {"Pu": 4.29}, "net_spin_moment_μB_per_formula_unit": 4.85}, "without_it_on_the_same_k_points": {"sizes_of_spin_moments_μB": {"Pu": 4.45}, "net_spin_moment_μB_per_formula_unit": 5.0}, "list_of_orders": [{"order": "spins opposed in none of the Pu–Pu pairs at 5.19 Å, none at 5.24 Å and all at 6.65 Å", "energy_meV_per_magnetic_atom": -0.2}, {"order": "spins opposed in all of the Pu–Pu pairs at 5.19 Å, all at 5.24 Å and half at 6.65 Å", "energy_meV_per_magnetic_atom": -0.2}, {"order": "spins opposed in all of the Pu–Pu pairs at 5.19 Å, none at 5.24 Å and half at 6.65 Å", "energy_meV_per_magnetic_atom": -0.1}, {"order": "parallel spins", "energy_meV_per_magnetic_atom": 0}]}, "structure": {"cell": {"a": 5.216, "c": 11.074}, "sites": [["Li", "2a", 0, 0, 0], ["Li", "2c", 0, 0.5, 0.25], ["Y", "2b", 0, 0, 0.5], ["Pu", "2d", 0, 0.5, 0.75], ["F", "8g", 0.153, 0.224, 0.336], ["F", "8g", 0.1703, 0.725, 0.9222]], "relaxed_in": "r²SCAN", "starting_structure": "a calculated one from the Alexandria database"}, "ground_state": {"method": "r²SCAN", "program": "dft", "energy_above_hull_meV_per_atom": 26}, "notes_on_the_results": {"notes": ["By their coarse meshes of k-points, the list's energies can be several meV off.", "The runs in the list of orders may have filled the orbitals otherwise than the ground state, in which case their energies don't measure only the coupling of its spins.", "The lowest orders that were compared lie within 1 meV per magnetic atom of each other, so in this method the crystal would order only below about 10 K, if at all, unless other pairs of spins couple more strongly.", "The magnetic order is undecided, since the lowest states are too close to rank with confidence. One of them has opposed spins and no net moment, and the values are for another.", "This is the lowest state found from 11 collinear starts. The list's distances and energies, per Pu, are from rougher runs with fewer k-points, on one structure close to the final one. With the two compared states relaxed and with the full k-points, the best other state lies within 0.1 meV per Pu of it.", "Parallel spins gain 244 meV per Pu on leaving the crystal's symmetry, under which the electrons share a degenerate level's orbitals equally. That comes from filling some of those orbitals rather than others, together with the distortion, and mostly from the filling if the atoms hardly move.", "Spin–orbit coupling, which the search of orders leaves out, splits an f shell's levels by itself, so the real crystal may gain nothing by distorting.", "A distortion to a lower symmetry strains the crystal by up to 0.5% and shifts atoms by up to 0.04 Å, which is averaged out in the structure that is given. Before that averaging, Pu has 8 F (4 at 2.36, 2 at 2.38 and 2 at 2.44 Å).", "A run with spin–orbit coupling can settle in several states, so it was started both afresh and from the saved density of a run without the coupling. The start from the density gives the values with the coupling, since it ended 178 meV per Pu atom below the fresh start, which had a gap of 0.17 eV. These starts can't rule out a still lower state. Each run that read the density was on the DFT code, and its time includes a repeat of the run that saved it."]}}